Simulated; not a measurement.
{"film": "amorphous In–Zn oxide (In:Zn = 1:3)", "defect": "an oxygen vacancy", "method": "Plane-wave PAW DFT in VASP 6.6.1, with the potentials In_d, Ga_d_GW, Zn, O and H, at 450 eV, in a periodic amorphous cell of about 72 metal atoms, made self-consistent at the one k-point (¼, ¼, ¼). Each run begins with a rough one in PBEsol, which in a charged cell gives a BRMIX warning, as it starts from neutral atoms. Every run is a single point at a structure that r²SCAN relaxed in our DFT code, in a cell that a learned potential had quenched. A defect's structure is a minimum from a search about one site. It needn't be the lowest there, nor its charge the stable one. The cell has one defect for about 100 O, and a uniform background cancels any charge. Its O are matched to the perfect film's by the least movement, which also names any vacant site, and a distance from the defect is from the nearest of that site and its H. r²SCAN and LAK are meta-GGAs, and HSE06 is a screened hybrid. A shift is a core electron's binding energy, as XPS sees it, less its element's mean in the perfect cell. An initial-state shift has no hole, and is that of the depth of r²SCAN's 1s level, for the metals too. A shift with the hole comes from the cost in total energy of taking an electron from one atom's O 1s, In 3d, Ga 2p or Zn 2p shell and out of the cell, while the valence electrons relax, without spin, and the atoms and the other core electrons are held. That cost less the 1s level's depth is set against its mean over eight O, or two atoms of that metal, drawn at random from the perfect cell, and the difference is added to the initial-state shift. A defect's cell is aligned with the perfect one on the levels of the half of the atoms that lie furthest from the defect. The atoms described are any hydroxyl's O, the nearest metal to any H on metal and, where electrons are trapped, the nearby metal or pair of metals whose spheres gain most s electrons in r²SCAN. Beside an H, those must also match the metals that hold the electrons in our DFT code. If that leaves no O or no metal, the most changed one is added, which is that within 4 Å whose 1s level the defect moves most, up or down. In, Ga and Zn count as bonded to O within 2.65, 2.35 and 2.5 Å, and to H within 2.45, 2.2 and 2.25, and H to O within 1.3.", "film's_making": "The film is modelled by 7 cubic, periodic and stoichiometric cells of 153 atoms, with no surface and no hydrogen of their own. A learned potential cooled each from a melt, at 30 K/ps from 1,900 to 700 K, at no pressure. Most compositions were cooled more slowly, but those like this one then tend to crystallise. 3 more of this film's cells were dropped for beginning to crystallise. r²SCAN relaxed the cells to zero pressure, though a cube keeps a shear stress of about 1 GPa, and aged them: it put a vacancy (neutral, and +2) or a proton at each O, or a hydride beside each metal atom, relaxed, undid that and relaxed again, and kept any form that was over 0.04 eV lower with no O–O or metal–metal bond. A wider search can still find lower ones. A sputtered or ALD film isn't made so, and its structure may differ.", "known_errors": "An initial-state shift can have the wrong sign beside a defect: in our first 450 or so defects, r²SCAN's hole added 0.4 to 1.0 eV at a hydroxyl, and took 0.3 to 1.0 eV from a metal with trapped electrons, 0.2 ± 0.1 from a hydride's metal and 0.1 ± 0.2 from an O beside a vacancy. Beside a charged defect that was alone, with no free carriers, the shifts would be roughly 0.2 eV higher for each positive charge and lower for each negative one, which can be 100% of them, and that isn't added. The few drawn atoms leave the zero of the shifts with a hole unsure by about 0.04 eV, or 8% of a shift of 0.5 eV. In five defects' cells, a cutoff of 600 eV or four k-points moved r²SCAN's shifts by at most 0.01 eV, or 2% of their mean size. Between gases, such shifts were within about 5% of those of PySCF with all electrons, though each metal had only two or three gases. No larger cell was tried, and no second code has repeated a film.", "lab_check": "Against hydroxyls' measured O 1s shifts in eight crystalline hydroxides and oxyhydroxides, r²SCAN's were 14% (0.16 eV) off on average, mostly too small, which passes our bar of 25%. LAK's and HSE06's were 12% off. In amorphous InGaZnO₄, ZnGa₂O₄ and ZnAl₂O₄, seven separations of O 1s from a metal's line, less the same in that metal's own oxide, were 92% (0.23 eV) off in r²SCAN, which misses that bar, though the sources themselves scatter by 0.1 to 0.3 eV. The shifts of metal–metal bonds in GaSe and InSe had the right sign and were 33% too small, but are too few for a test. No shift at a vacancy or a hydride was checked.", "series": "XPS shifts: oxygen vacancies in amorphous In–Zn oxide (In:Zn = 1:3)", "cell": {"name": "cell 6, site 146", "atoms_with_no_defect": "In18 Zn54 O81", "side_Å": 12.46, "film's_density_g/cm³": 6.03}, "charge": "0", "metals_about_the_vacant_site_in_the_perfect_film": "InZn3", "atoms_within_4_Å_of_the_defect_or_described_below,_by_their_numbers_in_this_cell,_xyz_in_Å": "the vacant site: 0.00 0.00 0.00; Zn 23: 0.89 1.27 -0.82; Zn 67: -1.22 0.18 -1.45; In 7: 0.65 -2.07 0.33; O 118: -2.05 1.62 -0.22; Zn 54: -1.48 1.71 1.61; O 108: -1.59 -2.40 1.05; O 119: 2.70 -1.58 -0.33; O 149: -0.10 -2.88 -1.38; O 114: -2.03 0.17 2.47; O 92: 0.72 -1.93 2.45; O 109: 2.70 1.75 -0.50; Zn 56: 3.41 0.12 0.27; Zn 66: 0.89 -0.29 3.30; O 127: -0.82 -0.35 -3.32; O 72: 0.40 3.17 -1.39; Zn 64: -3.02 -1.13 1.43; Zn 19: -1.57 3.04 -1.42; O 77: -0.49 3.27 1.75; Zn 37: -1.82 -3.29 -0.65; O 82: -3.07 0.44 -2.32", "about_this_form": ["In r²SCAN this form's highest filled level lies 0.3 to 0.7 eV under the conduction edge. "], "atoms": [{"line": "O 1s of atom 77", "is": "the most changed O within 4 Å", "neighbours_(and_how_many_O_each_metal_has)": "Zn at 1.85 Å (3 O), Zn at 1.89 Å (4 O), Zn at 1.89 Å (4 O)", "from_the_defect_Å": 3.74, "in_the_perfect_film": "Zn at 1.92 Å (4 O), Zn at 1.94 Å (4 O), Zn at 1.95 Å (4 O), Zn at 2.19 Å (4 O)", "moved_from_there_Å": 0.89, "initial-state_shift_in_r²SCAN_eV": -0.12, "of_which_the_change_from_the_perfect_film_eV": -0.4, "shift_with_the_hole_eV": {"r²SCAN": 0.01, "LAK": 0.01, "HSE06": -0.03}}, {"line": "Zn 2p of atom 23", "is": "a metal with a share of the trapped electrons", "neighbours": "O at 1.90 and 2.05 Å; nearest metal Zn at 2.45 Å", "from_the_defect_Å": 1.75, "in_the_perfect_film": "O at 1.88, 1.93, 1.99 and 2.19 Å; nearest metal Zn at 2.72 Å", "moved_from_there_Å": 0.65, "s_electrons_gained_in_r²SCAN": 0.11, "initial-state_shift_in_r²SCAN_eV": 1.23, "of_which_the_change_from_the_perfect_film_eV": 0.84, "shift_with_the_hole_eV": {"r²SCAN": 0.32, "LAK": 0.31, "HSE06": 0.28}}, {"line": "Zn 2p of atom 67", "is": "a metal with a share of the trapped electrons", "neighbours": "O at 1.98, 2.06 and 2.07 Å; nearest metal Zn at 2.45 Å", "from_the_defect_Å": 1.9, "in_the_perfect_film": "O at 1.95, 1.96, 2.03 and 2.09 Å; nearest metal Zn at 2.94 Å", "moved_from_there_Å": 0.12, "s_electrons_gained_in_r²SCAN": 0.05, "initial-state_shift_in_r²SCAN_eV": 1.0, "of_which_the_change_from_the_perfect_film_eV": 0.48, "shift_with_the_hole_eV": {"r²SCAN": 0.24, "LAK": 0.23, "HSE06": 0.2}}], "other_atoms_within_4_Å": {"columns": "the atom (and its neighbours), its distance from the defect in Å, its initial-state shift in r²SCAN, and the change in that from the perfect film, in eV", "rows": ["In 7 (5 O, was 6 O) 2.20 0.07 0.44", "O 118 (InZn3) 2.62 0.09 0.23", "Zn 54 (3 O, was 4 O) 2.78 0.40 0.33", "O 108 (InZn3) 3.07 -0.06 0.16", "O 119 (In2Zn2) 3.14 0.64 0.11", "O 149 (InZn2) 3.19 -0.60 0.14", "O 114 (InZn2) 3.20 -0.15 0.17", "O 92 (InZn3) 3.20 0.39 0.14", "O 109 (Zn4) 3.25 0.13 0.01", "Zn 56 (4 O) 3.42 -0.05 0.03", "Zn 66 (3 O) 3.43 0.99 0.05", "O 127 (InZn3) 3.44 -0.07 -0.08", "O 72 (InZn3) 3.49 0.24 0.02", "Zn 64 (4 O) 3.53 -0.22 0.09", "Zn 19 (4 O) 3.70 0.25 0.11", "Zn 37 (4 O) 3.82 -0.25 0.05", "O 82 (In2Zn2) 3.87 -0.61 0.01"]}, "initial-state_shifts_in_r²SCAN_of_the_cell's_80_O": {"mean_change_from_the_perfect_film_of_the_11_within_4_Å_eV": 0.05, "greatest_eV": {"here": 0.64, "at_the_same_sites_in_the_perfect_film": 0.8}, "number_over_+0.8_eV": {"here": 0, "at_the_same_sites_in_the_perfect_film": 1}}, "mean_seconds_for_one_hole_on_16_vCPUs,_with_the_last_two_starting_from_r²SCAN's_orbitals": {"the start in PBEsol": 247, "r²SCAN": 390, "LAK": 654, "HSE06": 2058}, "run_times": ["r²SCAN ground state, with core levels and field gradients, in VASP, 2 runs (152 to 153 atoms): 492 to 536 s each on 16 vCPUs (AMD EPYC, Intel Xeon).", "single points with a core hole in r²SCAN, then LAK, then HSE06, in VASP, 3 runs (152 atoms): 2,741 to 4,057 s each on 16 vCPUs (AMD EPYC, Intel Xeon).", "LAK ground state, with core levels and field gradients, in VASP (152 atoms): 736 s on 16 vCPUs (AMD EPYC).", "HSE06 ground state, with core levels and field gradients, in VASP (152 atoms): 2,236 s on 16 vCPUs (AMD EPYC)."]}